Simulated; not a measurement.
{"formula": "LaV2Ir2", "space_group": "I4/mmm", "property": "Mössbauer parameters", "of": {"nucleus": "193Ir"}, "method": {"name": "r²SCAN", "program": "dft", "known_error": "These runs use the DFT code's usual PAW data, as the ground state did."}, "notes": ["The hyperfine field rests on the calculated magnetic order, leaves out its orbital and dipolar parts, which can be as large, and isn't given as a value. It has hardly been tested at this nucleus, and may be several times off.", "Spin–orbit coupling is left out, which can move the gradients at and beside Ir. In our tests it moved some heavy elements' by next to nothing, and Bi's in Bi₂Se₃ by over half.", "The gradients are those of the magnetic state, whose order, uneven filling of the orbitals or slight distortion can give a site a gradient or an asymmetry that the structure's symmetry forbids."], "caution": "The crystal's structure or ground state is in some doubt; see the notes after the results.", "structure": {"cell": {"a": 4.262, "c": 10.434}, "sites": [["La", "2a", 0, 0, 0], ["V", "4d", 0, 0.5, 0.25], ["Ir", "4e", 0, 0, 0.3688]], "relaxed_in": "r²SCAN", "starting_structure": "a calculated one from the Alexandria database"}, "values": {"sites": {"Ir": {"isomer_shift_mm_per_s": 2.85, "quadrupole_splitting_mm_per_s": -3.5, "Vzz_1e21_V_per_m2": -22.7, "asymmetry": 0, "Vzz_axis": "along c (towards a neighbouring Ir)", "contact_hyperfine_field_T": null}}}, "ground_state": {"method": "r²SCAN", "program": "dft", "energy_above_hull_meV_per_atom": 67, "magnetic_order": "antiferromagnetic"}, "notes_on_the_results": {"notes": ["The parameters are for atoms at rest. Velocities are for the γ ray of 73 keV. The splitting has the sign of eQVzz, for the ground level's tabulated quadrupole moment Q of +751 mb (Stone, IAEA, INDC(NDS)-0833, 2021).", "At Ir the calculation gives a contact hyperfine field of zero.", "By Löwdin's projections in the DFT code, Ir's d orbitals hold 7.94 electrons, and dxy + dx²−y² − (dxz + dyz)/2 − dz² is −0.01, with z along the axis of Vzz. These counts move charge from anions to cations, so they compare only between sites with like neighbours, and to about 0.03 electron. A positive imbalance makes Vzz more positive, but uneven p orbitals, which aren't counted, often outweigh it.", "The isomer shift is against Ir metal, from the density at the nucleus by a straight line that is fitted to the measured shifts of 7 sites. So few sites make the known error itself unsure, and five of them are complex ions, which we calculated in salts of our own choice.", "The remaining notes are on the crystal's structure and ground state.", "Only some starts reach its moments, and DFT often gives such a metal moments that the real one lacks, so this one's may not be real."]}, "run_times": {"this_property": ["r²SCAN single point with electric field gradients (10 atoms, 2,250 k-points, spin-polarised): 74 s on 16 vCPUs (Intel Xeon).", "r²SCAN single point with electric field gradients on a coarser k-mesh as a check (10 atoms, 968 k-points, spin-polarised): 2.5 min on 4 vCPUs (Intel Xeon).", "r²SCAN single point (10 atoms, 486 k-points, spin-polarised): 16 s on 16 vCPUs (AMD EPYC).", "Together these used 34 vCPU-minutes."]}}